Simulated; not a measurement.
{"formula": "CaPd2F11", "space_group": "I4/mcm", "property": "magnetocrystalline anisotropy and orbital moments", "method": {"name": "r²SCAN with spin–orbit coupling, by second variation with a local stand-in for r²SCAN's exchange–correlation kernel in the spins' response", "program": "dft", "known_error": "On 20 ferromagnetic metals in our tests, given their measured structures and orders, it had the measured easy direction for 15 and the anisotropy constant within a factor of two for 10, but another order can reverse its sign."}, "notes": ["These values belong to the calculated collinear order, which may well not be the real one, and another order would have others.", "The finest k-mesh has 1,000 points, with 212 empty bands and a smearing of 0.1 eV.", "An element's sites are numbered as they come in the structure.", "The remaining notes are on the crystal's structure and ground state.", "Without a U, r²SCAN can turn an insulating oxide or halide with moments into a metal.", "r²SCAN can give a metal moments that are too large, or that the real one lacks, and can choose the wrong order."], "caution": "The crystal's structure or ground state is in some doubt; see the notes after the results.", "values": {"anisotropy_constant_MJ_per_m3": null}, "structure": {"cell": {"a": 8.757, "c": 10.24}, "sites": [["Ca", "4a", 0, 0, 0.25], ["Pd", "8h", 0.162, 0.662, 0], ["F", "4d", 0, 0.5, 0], ["F", "8h", 0.309, 0.809, 0], ["F", "32m", 0.0568, 0.2261, 0.3692]], "relaxed_in": "r²SCAN", "starting_structure": "a calculated one from the Alexandria database"}, "ground_state": {"method": "r²SCAN", "program": "dft", "energy_above_hull_meV_per_atom": 31, "magnetic_order": "ferromagnetic", "kind_of_order_is_decided_in_this_method": false}, "notes_on_the_results": {"notes": ["None of the figures below is given as a value, since it is an oxide or a halide that comes out as a metal, which is often false and then spoils the anisotropy.", "Spin–orbit coupling is added to the collinear state by second variation. In r²SCAN the spin moments within atomic spheres are Pd 0.17, F1 0.06, F2 0.07, F3 0.04 μB. The net spin moment gives μ₀M = 0.06 T.", "The spins come out lying in the plane at right angles to c. Along c they cost 0.74 meV per magnetic atom more, so K = −1.21 MJ/m³, to within about 1.05 from the k-points and their smearing.", "Orbital moments within atomic spheres, in second variation, with the spins along c and then along a, and positive where parallel to the atom's spin: Pd 0.056 and 0.064; F1 0.003 and 0.016; F2 0.002 and 0.014; F3 0.008 and 0.004 μB.", "The remaining notes are on the crystal's structure and ground state.", "The magnetic order is undecided, since the lowest states are too close to rank with confidence.", "The ground state's Fermi level lies about 0.2 eV below a gap of about 1.6 eV, with 2 holes between them for every 28 atoms."]}, "run_times": {"this_property": ["r²SCAN single point with force-theorem magnetic anisotropy, 2 runs (28 atoms, 5×5×5 k-mesh, spin-polarised): 68 s and 3.9 min (10×10×10 k-mesh for the non-self-consistent bands) on 16 vCPUs (AMD EPYC).", "pymatgen, Ewald sums of magnetic dipoles: 1 s on 4 vCPUs (AMD EPYC).", "Together these used 81 vCPU-minutes."]}}